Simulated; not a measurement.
{"material": "amorphous Zr₅₃Hf₄₀La₇ oxynitride with 50% N", "nominal_atomic_percent": {"Hf": 15.55, "La": 2.72, "N": 30.56, "O": 30.56, "Zr": 20.61}, "how_its_cells_were_made": "The learned potential PET-MAD-S 1.6 cooled 6 melts of about 100 atoms (starting temperature 4500 K) at 98 to 99 K/ps, with its pressure corrected to DFT's, to 45% of their starting temperature, and then to 300 K in a few ps. VASP, in r²SCAN+rVV10 without spin, then relaxed each glass's atoms and volume at 0 K. Springs kept the hot anions from pairing. So fast a quench leaves more disorder than a real glass has, and the composition may really crystallise or unmix.", "cell": "Number 4 of 6. One cell's values scatter about the glass's.", "atoms_in_the_cell": {"Hf": 15, "La": 3, "N": 31, "O": 30, "Zr": 21}, "structure": {"method": "A learned potential's quench, last relaxed in r²SCAN+rVV10 by our DFT code.", "cubic_cell_side_angstrom": 10.959, "positions_angstrom": {"Hf": [[2.97, 1.77, 5.45], [7.37, 3.1, 10.12], [5.85, 0.65, 6.56], [0.07, 5.97, 1.84], [8.91, 3.25, 2.62], [1.63, 4.23, 4.48], [9.22, 8.76, 3.54], [8.52, 0.4, 4.94], [9.99, 5.54, 9.9], [6.93, 5.67, 2.09], [6.05, 0.01, 10.91], [1.6, 7.59, 8.37], [5.33, 5.91, 10.3], [3.13, 6.69, 2.82], [10.23, 2.23, 10.01]], "La": [[1.05, 10.74, 3.1], [2.19, 0.56, 10.07], [4.08, 5.85, 6.66]], "N": [[9.18, 3.78, 9.01], [5.34, 2.1, 10.32], [6.7, 1.72, 4.99], [8.21, 1.06, 10.1], [6.45, 7.1, 0.61], [0.69, 5.67, 8.75], [9.48, 1.92, 6.16], [6.87, 9.53, 9.38], [5.05, 8.33, 4.38], [9.92, 7.08, 0.37], [6.67, 2.08, 7.8], [10.5, 7.09, 3.7], [7.62, 4.19, 3.97], [1.62, 7.31, 1.32], [3.56, 3.72, 5.27], [7.46, 9.7, 1.04], [0.26, 4.37, 0.31], [2.66, 2.71, 0.32], [7.56, 10.42, 6.66], [0.32, 5.27, 5.73], [4.26, 10.14, 10.12], [5.93, 7.34, 7.31], [1.45, 9.02, 9.7], [10.21, 10.17, 4.98], [5.0, 5.41, 2.98], [10.16, 9.72, 2.05], [7.32, 10.01, 3.84], [3.83, 7.29, 9.46], [6.43, 4.33, 0.6], [0.11, 1.3, 0.72], [8.22, 7.19, 5.71]], "O": [[5.04, 10.46, 1.84], [1.97, 10.12, 1.04], [9.24, 1.29, 3.09], [8.36, 6.67, 9.11], [0.23, 8.09, 7.04], [6.13, 4.61, 6.27], [8.93, 4.72, 6.51], [1.14, 2.53, 6.18], [4.23, 7.93, 1.73], [1.96, 4.92, 2.56], [4.83, 2.48, 2.87], [9.55, 9.57, 10.12], [3.44, 4.35, 8.41], [6.2, 4.65, 8.93], [8.86, 2.93, 0.64], [3.95, 1.5, 7.29], [4.86, 9.81, 6.85], [2.13, 8.58, 3.97], [1.91, 10.92, 5.66], [2.79, 7.95, 6.69], [10.73, 3.85, 3.25], [1.88, 2.13, 3.57], [4.35, 0.36, 4.75], [2.53, 6.15, 4.73], [10.57, 0.56, 8.46], [3.76, 5.04, 0.19], [8.98, 5.3, 2.16], [7.67, 7.42, 3.05], [0.96, 2.84, 8.94], [6.99, 1.32, 1.63]], "Zr": [[8.89, 0.32, 1.22], [3.15, 8.58, 0.16], [0.12, 0.58, 6.48], [5.9, 0.71, 3.21], [6.09, 8.65, 2.35], [0.88, 7.38, 5.31], [10.81, 3.92, 7.23], [7.47, 6.07, 7.39], [5.44, 3.92, 4.26], [0.17, 8.78, 0.39], [2.04, 4.38, 9.96], [4.88, 2.89, 8.46], [7.73, 3.06, 6.28], [5.07, 8.85, 8.63], [9.14, 5.71, 4.62], [3.56, 9.32, 5.26], [8.04, 8.18, 10.66], [4.62, 3.3, 1.01], [8.52, 10.65, 8.64], [6.7, 8.61, 5.7], [1.13, 2.87, 1.63]]}}, "density": {"method": "The volume that VASP's r²SCAN+rVV10 gave after the learned potential's quench.", "known_error": "It was 4% from the measured density (root mean square) in 45 oxide glasses and dense films.", "g_per_cm3": 7.47}, "thermal_conductivity": {"method": "Calculated by the harmonic theory of Allen and Feldman, in r²SCAN+rVV10 without spin, by our plane-wave PAW DFT code. That relaxed the cell's atoms again at its volume, to 0.003 eV/Å, and found its force constants by perturbation theory, at 500 eV and Γ. They were interpolated to 4×4×4 wavevectors, with the long-ranged forces of the Born charges. A mode's diffusivity sums its couplings to the others by the heat flux, and we gave that sum's delta function a Gaussian's standard deviation of 1.1 meV, which is four spacings of the lower half of the modes. The modes have Bose–Einstein statistics, and the structure is frozen at every temperature. Anharmonicity, the long free paths of sound waves, any electrons' heat and a film's interfaces are left out.", "known_error": "It usually reads low, and it failed its check on films. For about 55 bulk oxide glasses at room temperature, it gave a median 0.8 of the measured value, and 0.65 to 1.1 for eight in ten. About a quarter of those were measured as diffusivities, which we multiplied by our own heat capacities. For 19 oxide and nitride films the median was 0.8 too, but that range was 0.5 to 1.6, and it predicted the changes between one laboratory's films no better than assuming none. In–Zn and In–Ga–Zn oxides read 0.45 to 0.75, and no oxide of Hf or Zr could be checked. Other temperatures are nearly unchecked, and the cold values can be much lower still, as Si₃N₄'s was at 100 K.", "at_300_k_w_per_m_k": 0.865, "along_x_y_and_z_at_300_k_w_per_m_k": [0.881, 0.888, 0.828], "by_temperature_w_per_m_k": {"100 K": 0.428, "150 K": 0.593, "200 K": 0.716, "250 K": 0.803, "300 K": 0.865, "400 K": 0.942, "500 K": 0.984, "600 K": 1.01}}, "dielectric_response": {"method": "Perturbation theory in r²SCAN+rVV10 by our DFT code, on a shifted 2×2×2 mesh, with the ions' part from the harmonic modes at Γ. One soft mode can dominate that part in a cell.", "known_error": "These weren't themselves checked against measurements. In 356 oxide cells both constants were a median 2% above those of a method in VASP, whose static constant erred by about 25% against measured oxides. That one was 1.6 to 1.8 times too high for five of nine films with much La or Zr, and only 0.4 to 0.6 of the four highest measured constants, those of Nb₂O₅, SrTa₂O₆, LaLuO₃ and a bismuth borate.", "electronic_dielectric_constant": 6.47, "static_dielectric_constant": 32.5, "mean_born_charges_e": {"Hf": 4.8, "La": 4.39, "N": -3.43, "O": -2.83, "Zr": 5.05}}, "run_times": ["r²SCAN+rVV10 relaxation, perturbation theory with a field and Allen–Feldman sums in our DFT code (100 atoms): 807 s on 16 vCPUs (AMD EPYC)."]}